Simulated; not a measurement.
{"formula": "Sc2Ni3Ge5", "space_group": "Cmc2_1", "property": "electric field gradients and quadrupole couplings", "method": {"name": "r²SCAN", "program": "our DFT code", "known_error": "In our tests on 74 crystals, 83 quadrupole couplings of various elements lay typically 10% from the measured ones, and within 25% four times in five, though small ones can be far off."}, "notes": ["The gradients are for atoms at rest. Vzz is the tensor's principal value of largest size. A coupling is the size of eQVzz/h, for the isotope's tabulated quadrupole moment Q (Stone, IAEA, INDC(NDS)-0833, 2021). A site's number counts its element's sites in the structure's order."], "caution": "Some of these results are doubtful; see the notes after them.", "values": {"sites": {"Sc1": {"Vzz_1e21_V_per_m2": -0.94, "asymmetry": 0.24, "Vzz_axis": "at 30° to its shortest bond (to Ni)", "isotope": "45Sc", "quadrupole_coupling_size_MHz": 5.01, "highest_NQR_line_MHz": 1.07}, "Sc2": {"Vzz_1e21_V_per_m2": 1.34, "asymmetry": 0.45, "Vzz_axis": "along c", "isotope": "45Sc", "quadrupole_coupling_size_MHz": 7.13, "highest_NQR_line_MHz": 1.5}, "Ni1": {"Vzz_1e21_V_per_m2": 1.88, "asymmetry": 0.54, "isotope": "61Ni", "quadrupole_coupling_size_MHz": 7.38, "highest_NQR_line_MHz": 3.87}, "Ni2": {"Vzz_1e21_V_per_m2": 1.16, "asymmetry": 0.85, "isotope": "61Ni", "quadrupole_coupling_size_MHz": 4.55, "highest_NQR_line_MHz": 2.54}, "Ni3": {"Vzz_1e21_V_per_m2": 3.71, "asymmetry": 0.74, "isotope": "61Ni", "quadrupole_coupling_size_MHz": 14.5, "highest_NQR_line_MHz": 7.91}, "Ge1": {"Vzz_1e21_V_per_m2": 16.1, "asymmetry": 0.14, "isotope": "73Ge", "quadrupole_coupling_size_MHz": 76.3, "highest_NQR_line_MHz": 12.7}, "Ge2": {"Vzz_1e21_V_per_m2": -5.99, "asymmetry": 0.47, "isotope": "73Ge", "quadrupole_coupling_size_MHz": 28.4, "highest_NQR_line_MHz": 4.64}, "Ge3": {"Vzz_1e21_V_per_m2": 9.08, "asymmetry": 0.44, "isotope": "73Ge", "quadrupole_coupling_size_MHz": 43.0, "highest_NQR_line_MHz": 7.06}, "Ge4": {"Vzz_1e21_V_per_m2": 6.19, "asymmetry": 0.71, "isotope": "73Ge", "quadrupole_coupling_size_MHz": 29.3, "highest_NQR_line_MHz": 4.68}, "Ge5": {"Vzz_1e21_V_per_m2": 5.08, "asymmetry": 0.6, "isotope": "73Ge", "quadrupole_coupling_size_MHz": 24.1, "highest_NQR_line_MHz": 3.89}}}, "structure": {"cell": {"a": 3.975, "b": 23.248, "c": 6.544}, "sites": [["Sc", "4a", 0, 0.023, 0], ["Sc", "4a", 0, 0.3272, 0.0081], ["Ni", "4a", 0, 0.1048, 0.2655], ["Ni", "4a", 0, 0.2788, 0.4738], ["Ni", "4a", 0, 0.4472, 0.2225], ["Ge", "4a", 0, 0.0957, 0.632], ["Ge", "4a", 0, 0.2029, 0.1958], ["Ge", "4a", 0, 0.2139, 0.7731], ["Ge", "4a", 0, 0.3828, 0.5176], ["Ge", "4a", 0, 0.4533, 0.8373]], "relaxed_in": "r²SCAN", "starting_structure": "a calculated one from the Alexandria database"}, "ground_state": {"method": "r²SCAN", "program": "our DFT code", "energy_above_hull_meV_per_atom": 55, "magnetic_order": "none"}, "notes_on_the_results": {"notes": ["The gradient at Ni1, Ni2 and Ni3 is less sure than the known error says. In our repeats of gradients over 0.3 × 10²¹ V/m² that passed our other checks, our DFT code's and VASP's sizes differed by over a quarter at 17 of 48 sites of Ni and 12 of 44 of Ir, against 4% of all others.", "At Ni1, Ni2, Ni3, Ge1, Ge2, Ge3, Ge4 and Ge5, a coarser mesh of k-points may change the gradient by up to a quarter, or by 0.04 × 10²¹ V/m² where it is small.", "Where the asymmetry is near 1, Vzz's sign and axis say little."]}, "run_times": {"this_property": ["Our DFT code, r²SCAN single point with electric field gradients, 2 runs (20 atoms): 28 s (360 k-points) and 54 s (864 k-points) on 16 vCPUs (AMD EPYC)."]}}